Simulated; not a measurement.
{"material": "amorphous Hf₆₅Al₂₂Si₁₃ oxide", "family": "amorphous high-κ oxides", "design": {"base": "Hf", "second": "Si", "second_percent": 13, "third": "Al", "third_percent": 22, "fourth": null, "fourth_percent": 0, "nitrogen": 0}, "nominal_atomic_percent": {"Al": 7.61, "Hf": 22.49, "O": 65.4, "Si": 4.5}, "method": "One cell of this glass, which learned potentials quenched from the melt and DFT then relaxed. One cell's values scatter about the glass's. Springs kept the hot anions from pairing. So fast a quench leaves more disorder than a real glass has, and the composition may really crystallise or unmix. VASP then calculated the cells in r²SCAN+rVV10 at one k-point, without spin. A cell counts as relaxed if no force is over 0.15 eV/Å. A learned potential proposes how the ions follow a strain or a field, and directions in which it slides are pinned. That can leave one cell's modulus a fifth too high. The moduli are Voigt's averages, an upper bound. Neighbours are counted within 1.32 times the cation's usual distance to its three nearest anions, and their means are over the cations. The mean bond length averages each kind of bond's median. The formation energy is from the elements' crystals and molecules, whose runs had their own cutoff and k-meshes, with no correction. The electrons' responses are plain r²SCAN's. The spectrum is of independent electrons on a finer mesh, with the empty bands raised by HSE06's shift. Tauc's line is fitted where α is 30,000 to 200,000 per cm, and no gap is given where it ends well below the cells' lowest transitions. The index is at 633 nm, from ε∞ in a finite field, with that spectrum's dispersion.", "check_against_measurements": {"summary": "Against measurements on dense films and bulk glasses of oxides and oxynitrides, this method's mean error, and its root-mean-square error in a change, were: density 1% low and 5% (45 cases); Young's modulus 18% low and 21% (29 cases); index 1% high and 3% (34 cases); dielectric constant κ 3% low and 37% (76 cases); Tauc gap 13% low and 23% (31 cases, and 1 with no value). Over amorphous materials of all sorts, they were 1% high and 2% for 50 bond lengths, and 1% high and 13% for 53 coordination numbers. No formation energy or thermal conductivity was compared.", "properties": {"density": {"bar": "met", "least_change_taken_as_resolved": "12%"}, "Young's modulus": {"bar": "missed, with an error in a change of 21% (23% among films), against a bar of 11% and 64% for predicting no change", "least_change_taken_as_resolved": "26%"}, "refractive index": {"bar": "missed, with an error in a change of 4.1% among films, against a bar of 3.5% and 19% for predicting no change", "least_change_taken_as_resolved": "7%"}, "dielectric constant κ": {"bar": "missed, with an error in a change of 37% (45% among films), against a bar of 15% and 90% for predicting no change", "least_change_taken_as_resolved": "57%"}, "Tauc gap": {"bar": "missed, with an error in a change of 23%, against a bar of 9% and 39% for predicting no change", "least_change_taken_as_resolved": "26%"}, "mean bond length": {"bar": "missed, with an error in a change of 2.7% among films, against a bar of 2% and 22% for predicting no change", "least_change_taken_as_resolved": "4%"}, "mean coordination number": {"bar": "missed, with an error in a change of 13% (15% among films), against a bar of 10% and 69% for predicting no change", "least_change_taken_as_resolved": "17%"}}}, "atoms_in_the_cell": {"Al": 8, "Hf": 22, "O": 64, "Si": 4}, "density_g_per_cm3": 7.622, "youngs_modulus_gpa": 162.052, "mean_coordination": 5.794, "mean_bond_length_angstrom": 2.009, "formation_energy_ev_per_atom": -3.527, "bulk_modulus_gpa": 145.245, "shear_modulus_gpa": 61.661, "failures": [], "structure_from_the_learned_potential": {"cubic_cell_side_angstrom": 10.495, "positions_angstrom": {"Al": [[9.372, 6.363, 6.904], [5.188, 6.458, 2.106], [0.427, 6.129, 1.325], [3.267, 2.047, 3.165], [1.439, 3.149, 5.898], [5.802, 1.434, 5.975], [2.869, 0.13, 5.913], [1.392, 3.64, 0.982]], "Hf": [[8.812, 2.31, 4.401], [8.426, 6.248, 4.063], [7.481, 9.159, 0.699], [9.789, 9.65, 3.783], [6.032, 1.322, 2.101], [5.567, 10.315, 8.472], [4.058, 7.03, 4.943], [8.697, 9.788, 7.405], [0.443, 9.163, 0.143], [6.704, 3.244, 9.587], [5.676, 4.131, 4.607], [2.948, 8.107, 8.322], [0.934, 0.764, 8.357], [3.037, 0.65, 0.368], [8.701, 4.175, 1.664], [6.688, 9.55, 4.425], [6.412, 6.851, 7.032], [3.784, 2.715, 7.758], [9.414, 1.337, 1.191], [2.976, 9.475, 3.106], [1.138, 7.895, 5.738], [1.038, 5.031, 8.625]], "O": [[2.475, 2.362, 1.588], [7.545, 0.65, 0.738], [6.828, 10.472, 6.673], [5.113, 5.603, 5.998], [1.983, 1.631, 6.611], [4.317, 0.575, 6.853], [9.417, 9.583, 1.514], [4.062, 0.547, 2.202], [10.035, 6.646, 5.266], [2.945, 6.272, 9.188], [2.173, 9.608, 9.531], [8.267, 8.268, 3.754], [6.46, 9.709, 2.421], [7.794, 2.401, 2.573], [4.222, 7.783, 2.922], [10.13, 3.033, 5.904], [0.372, 2.903, 8.529], [10.154, 9.549, 8.795], [1.148, 7.452, 0.602], [4.873, 8.393, 8.033], [6.556, 6.248, 8.9], [2.899, 7.125, 6.612], [0.434, 0.903, 10.419], [7.033, 2.683, 5.296], [8.791, 4.26, 3.776], [8.261, 7.764, 7.264], [9.427, 6.089, 2.214], [6.462, 5.744, 3.276], [4.386, 5.52, 0.86], [4.018, 5.278, 3.618], [2.767, 1.585, 9.083], [1.876, 9.571, 7.049], [2.122, 3.542, 4.265], [5.841, 8.011, 5.406], [0.566, 6.899, 7.662], [10.045, 9.305, 5.834], [0.155, 4.927, 0.062], [4.654, 2.925, 5.95], [7.29, 5.0, 0.404], [7.337, 9.629, 9.129], [9.551, 1.191, 7.475], [5.551, 0.641, 4.376], [2.438, 4.077, 10.072], [2.247, 4.157, 7.148], [1.082, 8.755, 3.765], [7.727, 5.728, 5.949], [3.279, 8.984, 5.058], [8.488, 2.847, 0.095], [1.676, 5.08, 2.159], [10.082, 1.069, 3.2], [5.608, 2.439, 0.551], [6.246, 7.389, 0.903], [8.504, 7.489, 10.394], [1.853, 9.914, 1.51], [10.385, 3.095, 1.758], [4.751, 10.279, 10.268], [8.264, 0.295, 4.645], [4.884, 2.855, 3.239], [9.736, 4.798, 7.654], [4.733, 4.21, 8.972], [5.668, 1.907, 8.352], [7.953, 3.125, 7.998], [2.007, 6.348, 4.464], [2.627, 0.761, 4.23]], "Si": [[3.751, 5.061, 9.983], [9.504, 3.011, 7.579], [2.392, 5.041, 3.622], [7.208, 6.522, 10.341]]}}, "structure_relaxed_by_dft": {"cubic_cell_side_angstrom": 10.477, "positions_angstrom": {"Al": [[9.347, 6.346, 6.891], [5.157, 6.437, 2.12], [0.438, 6.119, 1.311], [3.264, 2.06, 3.168], [1.453, 3.148, 5.881], [5.79, 1.427, 5.966], [2.863, 0.124, 5.903], [1.382, 3.625, 0.979]], "Hf": [[8.806, 2.296, 4.395], [8.406, 6.244, 4.06], [7.446, 9.15, 0.699], [9.773, 9.634, 3.767], [6.02, 1.324, 2.095], [5.554, 10.29, 8.457], [4.045, 7.018, 4.946], [8.683, 9.767, 7.396], [0.443, 9.148, 0.143], [6.696, 3.238, 9.567], [5.706, 4.12, 4.607], [2.919, 8.089, 8.315], [0.947, 0.765, 8.34], [3.038, 0.653, 0.369], [8.683, 4.171, 1.663], [6.671, 9.529, 4.419], [6.388, 6.845, 7.027], [3.784, 2.712, 7.738], [9.396, 1.338, 1.19], [2.979, 9.473, 3.108], [1.127, 7.879, 5.723], [1.038, 5.02, 8.613]], "O": [[2.47, 2.357, 1.589], [7.528, 0.655, 0.713], [6.815, 10.433, 6.652], [5.109, 5.595, 5.986], [1.991, 1.632, 6.599], [4.31, 0.575, 6.841], [9.4, 9.584, 1.506], [4.054, 0.558, 2.203], [10.011, 6.636, 5.256], [2.94, 6.247, 9.161], [2.171, 9.608, 9.515], [8.244, 8.257, 3.727], [6.44, 9.708, 2.411], [7.8, 2.373, 2.561], [4.21, 7.782, 2.926], [10.131, 3.034, 5.881], [0.379, 2.898, 8.516], [10.141, 9.539, 8.779], [1.162, 7.423, 0.551], [4.846, 8.374, 8.025], [6.533, 6.238, 8.896], [2.885, 7.116, 6.604], [0.454, 0.906, 10.41], [7.027, 2.653, 5.295], [8.713, 4.248, 3.779], [8.242, 7.746, 7.25], [9.443, 6.07, 2.234], [6.449, 5.757, 3.275], [4.379, 5.497, 0.862], [4.026, 5.282, 3.596], [2.778, 1.582, 9.064], [1.865, 9.566, 7.042], [2.148, 3.529, 4.248], [5.814, 8.009, 5.418], [0.558, 6.893, 7.656], [10.019, 9.287, 5.817], [0.143, 4.907, 0.066], [4.647, 2.926, 5.927], [7.263, 4.989, 0.419], [7.326, 9.611, 9.104], [9.538, 1.194, 7.45], [5.531, 0.634, 4.367], [2.429, 4.06, 10.052], [2.249, 4.154, 7.134], [1.08, 8.728, 3.755], [7.708, 5.714, 5.942], [3.26, 8.972, 5.059], [8.473, 2.848, 0.092], [1.686, 5.07, 2.141], [10.086, 1.065, 3.204], [5.58, 2.433, 0.538], [6.209, 7.38, 0.91], [8.479, 7.475, 10.402], [1.86, 9.875, 1.505], [10.364, 3.089, 1.775], [4.763, 10.246, 10.268], [8.248, 0.296, 4.625], [4.889, 2.863, 3.226], [9.726, 4.787, 7.633], [4.729, 4.197, 8.954], [5.673, 1.896, 8.325], [7.936, 3.13, 7.97], [1.998, 6.323, 4.463], [2.625, 0.77, 4.23]], "Si": [[3.744, 5.045, 9.967], [9.492, 3.007, 7.56], [2.401, 5.033, 3.602], [7.175, 6.51, 10.34]]}}, "run_times": ["melt and quench on the learned potential PET-MAD-S 1.6 (with VASP's single points, to correct its pressure), 6 runs (96 to 101 atoms): 6,664 to 7,515 s each on 4 vCPUs (AMD EPYC).", "r²SCAN+rVV10 relaxation in VASP, 6 runs (96 to 101 atoms): 262 to 492 s each on 16 vCPUs (AMD EPYC, Intel Xeon).", "r²SCAN response to a field in VASP, 4 runs (96 to 101 atoms): 892 to 3,286 s each on 16 vCPUs (AMD EPYC, Intel Xeon).", "r²SCAN+rVV10 force constants in VASP, 4 runs (96 to 101 atoms): 435 to 1,059 s each on 16 vCPUs (AMD EPYC, Intel Xeon).", "r²SCAN+rVV10 elastic constants in VASP, 6 runs (96 to 101 atoms): 597 to 1,637 s each on 16 vCPUs (AMD EPYC, Intel Xeon).", "HSE06 levels in VASP, 4 runs (96 to 101 atoms): 160 to 528 s each on 16 vCPUs (AMD EPYC, Intel Xeon).", "r²SCAN optical spectrum in VASP, 4 runs (96 to 101 atoms): 450 to 981 s each on 16 vCPUs (AMD EPYC, Intel Xeon)."]}